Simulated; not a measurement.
{"property": "core-level binding energies and their shifts (XPS)", "surface": "Ir(111), with a quarter layer of O in fcc hollows (2×2)", "species": "W(CO)6 (hexacarbonyltungsten), after a reaction on the surface. It is split into C4O4W (bonded to the surface's Ir and O) and 2 × CO (bonded to the surface's Ir). Within the adsorbate 2 W–C bonds opened.", "structure_from": "r²SCAN+rVV10 in our DFT code relaxed it, after a search with a learned potential. That search was for the whole adsorbate and met this product on the way, so other products may lie lower, and the barrier to it wasn't calculated. In that functional it lies at -4.51 eV from the clean slab and the free adsorbate.", "series": ["Core levels of the products of the adsorption of the metal carbonyls on Ir(111), with a quarter layer of O in fcc hollows (2×2), changing the metal", "Core levels of the products of the adsorption of compounds of W on Ir(111), with a quarter layer of O in fcc hollows (2×2), changing the ligands", "Core levels of the products of the adsorption of W(CO)6 on metals with adsorbed O, changing the metal, with its usual cover of O"], "slab": "The slab was cut from the bulk crystal, with 4 atomic layers. The lowest 2 are held at the bulk's places. Here its cell has 64 Ir, 10 O, W and 6 C in all, on 1.02 nm², which makes 0.98 of the added species per nm².", "definition": "A binding energy is the energy that takes one electron out of that atom's core shell, with the other electrons relaxed and the nuclei held, as in the main line of an X-ray photoelectron spectrum (XPS). It counts from the Fermi level. For a shift from a gas, the clean face's work function is added. A shift is this line less the other, so that a positive one is a higher binding energy. Its initial-state part is the change in the depth of the shell's Kohn–Sham level without a hole, and its final-state part is the rest, which is negative where the hole is better screened. Satellites, multiplets and vibrations are left out.", "method": "Plane-wave PAW DFT in VASP 6.6.1, in r²SCAN, RPBE and PBEsol, all on that one structure, with a cutoff of 450 eV, real-space projectors, Gaussian smearing of 0.15 eV, a shifted 3×3 mesh, and the Coulomb kernel cut off across the vacuum. The PAW files are Ir, O, W_sv_GW and C. Each energy is the difference of two self-consistent total energies, with and without the hole (ΔSCF). The hole is spherical and has no spin, and the rest of the core is frozen. The runs have no spin. The electron goes to the Fermi level. Our own classical correction, for a charge and its mirror image with the calculated dipole, takes out the repulsion of the hole's periodic images. Charges are Bader's, from critic2, and count the hole's own. They're only a rough guide to a shift, since a hole makes its atom's basin swell, and the border between two atoms of one element moves easily. So a species' gain of Bader electrons overstates what the hole draws from the slab, most of all where its atom is bonded to the surface. A bond here is a distance within about 0.4 Å of the sum of two covalent radii.", "scale": "The calculation gives only differences, so each functional is made to match one measured line of each element, which no shift depends on: W 4f7/2 at 31.4 eV from the Fermi level in tungsten (as given by the X-Ray Data Booklet); C 1s at 290.84 eV in CH4 gas (as given by Wang and Chong, 2025); O 1s at 539.9 eV in H2O gas (as given by Ozaki et al., 2016); Ir 4f7/2 at 60.8 eV from the Fermi level in iridium (as given by the X-Ray Data Booklet).", "known_errors": "Our lab check was on faces of metals, clean and with atoms or small molecules. r²SCAN missed 19 measured shifts of the substrate's own top atoms by 0.07 eV on average, or 20% of their mean size (RPBE by 0.06 eV and PBEsol by 0.06 eV), and by 0.1 at most, and had the right sign in 15 of the 15 of 0.2 eV or more. It missed 34 binding energies by 0.20 eV on average, or 0.05% (RPBE by 0.26 eV and PBEsol by 0.27 eV), and by 0.7 at most. In a change of those from one species or surface to another it missed by 0.29 eV, or 23% of the changes' mean size. That met our own marks. It had no case like this one, with such a species on this sort of substrate, so these values' errors may be larger. A transition metal's own line in a compound is less sure: r²SCAN missed 6 measured shifts of Ti, Cr, Fe and Co between gases by 0.45 eV on average, or 18% (HSE06 by 0.30 eV). The scale of W is set in a metallic crystal, and carries over to other materials less well. On such scales r²SCAN's binding energies of gases were off from measurements by -0.1 to +0.1 eV for Sn, -1.2 to -0.3 eV for Ti, -1.1 to -0.3 eV for Cr, +0.3 to +0.4 eV for Fe and +0.2 to +0.9 eV for Co (at most 0.3%), and no other element was tested. A distance between such a line and another element's has that error too, and shifts between like compounds should be surer. On the molecules by which we chose the PAW files, r²SCAN's shifts differed on average from those of all-electron PySCF, whose whole core relaxes, by 0.07 eV for W (1%; 4 molecules; 0.03 eV in the final-state part alone), 0.05 eV for C (1%; 10 molecules; 0.03 eV in the final-state part alone) and 0.03 eV for O (2%; 8 molecules; 0.05 eV in the final-state part alone). No all-electron calculation has tested the frozen core of Ir. In tests on Al, Cu or Ru, a line moved by 0.02 eV on average and 0.07 at most with the holes twice as far apart, at the same coverage (6 holes, in PBEsol); by 0.01 eV on average and 0.02 at most with a finer k-mesh (6 holes, in PBEsol); by 0.04 eV on average and 0.14 at most with a cutoff of 600 eV and exact projectors (6 holes, in r²SCAN). At the top of a tall species the holes' distance moved one by 0.11 eV. No thicker slab of a metal was tested. No shift of a surface species from a free molecule was checked against measurements, and such a one also has the error of the face's vacuum level. The lines are for this coverage, and include the field of the species in the other cells. In three PBEsol tests outside metals, a quarter of the coverage moved a line by 0.14 to 0.37 eV, or 14 to 27% of the species' change to the vacuum level. A line also depends on its structure: bonds 0.02 Å shorter moved one molecule's Hf 4f by 0.22 eV.", "substrate": {"about": "Its own lines are of a hole in a supercell of 64 atoms of the bulk crystal, at the slab's calculated lattice. The scales' crystals have lattices of their own, so even a pure metal's line can differ a little from the one that sets its scale.", "binding_energy_eV": {"Ir 4f7/2": {"r²SCAN": 60.81, "RPBE": 60.81, "PBEsol": 60.81}}, "clean_face's_work_function_eV": {"r²SCAN": 5.71, "RPBE": 5.47, "PBEsol": 5.73}, "work_function_with_the_species_in_r²SCAN_eV": 5.94}, "lines": [{"line": "W 4f7/2", "atom": "W1", "which_is": "W in C4O4W, bonded to 4 C, and to O and 2 Ir of the surface", "atoms_like_it_with_itself": 1, "bond_lengths_ang": {"C": [2.0, 2.01, 2.02, 2.15], "surface O": [2.26], "surface Ir": [2.57, 2.95]}, "height_over_the_clean_face's_outermost_heavy_atom_ang": 1.1, "binding_energy_eV": {"r²SCAN": 31.01, "RPBE": 31.05, "PBEsol": 31.02}, "in_r²SCAN": {"bader_charge_without_and_with_the_hole_e": [1.57, 1.21], "species'_gain_of_bader_electrons_with_the_hole": 1.06, "correction_for_the_hole's_images_already_included_eV": 0.0}}, {"line": "C 1s", "atom": "C2", "which_is": "C in CO, bonded to O, and to Ir of the surface", "atoms_like_it_with_itself": 2, "bond_lengths_ang": {"O": [1.15], "surface Ir": [1.84]}, "height_over_the_clean_face's_outermost_heavy_atom_ang": 0.8, "binding_energy_eV": {"r²SCAN": 286.11, "RPBE": 285.92, "PBEsol": 286.12}, "in_r²SCAN": {"bader_charge_without_and_with_the_hole_e": [1.04, 0.33], "species'_gain_of_bader_electrons_with_the_hole": 1.12, "correction_for_the_hole's_images_already_included_eV": 0.0}}, {"line": "O 1s", "atom": "O3", "which_is": "O in C4O4W, bonded to C", "atoms_like_it_with_itself": 1, "bond_lengths_ang": {"C": [1.17]}, "height_over_the_clean_face's_outermost_heavy_atom_ang": 1.7, "binding_energy_eV": {"r²SCAN": 530.7, "RPBE": 530.71, "PBEsol": 530.81}, "in_r²SCAN": {"bader_charge_without_and_with_the_hole_e": [-1.11, -0.72], "species'_gain_of_bader_electrons_with_the_hole": 0.87, "correction_for_the_hole's_images_already_included_eV": -0.01}}, {"line": "O 1s", "atom": "O4", "which_is": "O in C4O4W, bonded to C", "atoms_like_it_with_itself": 3, "bond_lengths_ang": {"C": [1.15]}, "height_over_the_clean_face's_outermost_heavy_atom_ang": 2.8, "binding_energy_eV": {"r²SCAN": 531.74, "RPBE": 531.72, "PBEsol": 531.81}, "in_r²SCAN": {"bader_charge_without_and_with_the_hole_e": [-1.11, -0.72], "species'_gain_of_bader_electrons_with_the_hole": 0.9, "range_of_the_like_atoms'_initial-state_shifts_from_this_one_eV": [-0.05, 0.3], "correction_for_the_hole's_images_already_included_eV": -0.02}}, {"line": "C 1s", "atom": "C5", "which_is": "C in C4O4W, bonded to O and W, and to Ir of the surface", "atoms_like_it_with_itself": 1, "bond_lengths_ang": {"O": [1.17], "W": [2.15], "surface Ir": [2.05]}, "height_over_the_clean_face's_outermost_heavy_atom_ang": 1.0, "binding_energy_eV": {"r²SCAN": 285.4, "RPBE": 285.32, "PBEsol": 285.52}, "in_r²SCAN": {"bader_charge_without_and_with_the_hole_e": [0.77, 0.09], "species'_gain_of_bader_electrons_with_the_hole": 1.01, "correction_for_the_hole's_images_already_included_eV": 0.0}}, {"line": "C 1s", "atom": "C6", "which_is": "C in C4O4W, bonded to O and W", "atoms_like_it_with_itself": 3, "bond_lengths_ang": {"O": [1.14], "W": [2.0]}, "height_over_the_clean_face's_outermost_heavy_atom_ang": 2.1, "binding_energy_eV": {"r²SCAN": 285.34, "RPBE": 285.22, "PBEsol": 285.43}, "in_r²SCAN": {"bader_charge_without_and_with_the_hole_e": [0.88, 0.25], "species'_gain_of_bader_electrons_with_the_hole": 0.92, "range_of_the_like_atoms'_initial-state_shifts_from_this_one_eV": [0.0, 0.18], "correction_for_the_hole's_images_already_included_eV": 0.0}}, {"line": "O 1s", "atom": "O7", "which_is": "O in CO, bonded to C", "atoms_like_it_with_itself": 2, "bond_lengths_ang": {"C": [1.15]}, "height_over_the_clean_face's_outermost_heavy_atom_ang": 1.9, "binding_energy_eV": {"r²SCAN": 532.02, "RPBE": 531.98, "PBEsol": 532.07}, "in_r²SCAN": {"bader_charge_without_and_with_the_hole_e": [-1.1, -0.69], "species'_gain_of_bader_electrons_with_the_hole": 0.96, "correction_for_the_hole's_images_already_included_eV": -0.01}}, {"line": "Ir 4f7/2", "atom": "Ir8", "which_is": "surface Ir bonded to O and 9 Ir, and to W of the species", "atoms_like_it_with_itself": 2, "bond_lengths_ang": {"O": [2.03], "Ir": "2.62 to 2.85", "species W": [2.95]}, "height_over_the_clean_face's_outermost_heavy_atom_ang": -1.1, "binding_energy_eV": {"r²SCAN": 60.72, "RPBE": 60.72, "PBEsol": 60.72}, "shifts": [{"from": "the substrate's own line", "eV": {"r²SCAN": -0.09, "RPBE": -0.09, "PBEsol": -0.08}, "initial-state_part_in_r²SCAN_eV": -0.12, "final-state_part_in_r²SCAN_eV": 0.03}], "in_r²SCAN": {"bader_charge_without_and_with_the_hole_e": [0.13, -0.02], "range_of_the_like_atoms'_initial-state_shifts_from_this_one_eV": [0.0, 0.2], "correction_for_the_hole's_images_already_included_eV": 0.0}}, {"line": "O 1s", "atom": "O9", "which_is": "surface O bonded to 3 Ir, and to W of the species", "atoms_like_it_with_itself": 1, "bond_lengths_ang": {"Ir": [2.08, 2.09, 2.23], "species W": [2.26]}, "height_over_the_clean_face's_outermost_heavy_atom_ang": 0.1, "binding_energy_eV": {"r²SCAN": 530.19, "RPBE": 530.31, "PBEsol": 530.55}, "in_r²SCAN": {"bader_charge_without_and_with_the_hole_e": [-0.92, -0.7], "correction_for_the_hole's_images_already_included_eV": 0.0}}, {"line": "Ir 4f7/2", "atom": "Ir10", "which_is": "surface Ir bonded to 9 Ir, and to C of the species", "atoms_like_it_with_itself": 1, "bond_lengths_ang": {"Ir": "2.69 to 2.87", "species C": [2.05]}, "height_over_the_clean_face's_outermost_heavy_atom_ang": -1.0, "binding_energy_eV": {"r²SCAN": 60.53, "RPBE": 60.54, "PBEsol": 60.53}, "shifts": [{"from": "the substrate's own line", "eV": {"r²SCAN": -0.28, "RPBE": -0.27, "PBEsol": -0.27}, "initial-state_part_in_r²SCAN_eV": -0.51, "final-state_part_in_r²SCAN_eV": 0.23}], "in_r²SCAN": {"bader_charge_without_and_with_the_hole_e": [-0.03, -0.17], "correction_for_the_hole's_images_already_included_eV": 0.0}}, {"line": "Ir 4f7/2", "atom": "Ir11", "which_is": "surface Ir bonded to 9 Ir, and to C of the species", "atoms_like_it_with_itself": 2, "bond_lengths_ang": {"Ir": "2.71 to 2.84", "species C": [1.84]}, "height_over_the_clean_face's_outermost_heavy_atom_ang": -1.1, "binding_energy_eV": {"r²SCAN": 61.02, "RPBE": 60.98, "PBEsol": 60.96}, "shifts": [{"from": "the substrate's own line", "eV": {"r²SCAN": 0.21, "RPBE": 0.17, "PBEsol": 0.15}, "initial-state_part_in_r²SCAN_eV": -0.15, "final-state_part_in_r²SCAN_eV": 0.36}], "in_r²SCAN": {"bader_charge_without_and_with_the_hole_e": [0.11, -0.06], "correction_for_the_hole's_images_already_included_eV": 0.0}}], "agreement_of_the_functionals": {"shifts_whose_sign_they_agree_on": 2, "shifts_whose_sign_they_disagree_on": 0, "other_shifts_within_0.1_eV_of_zero_in_one_or_more": 1, "their_mean_span": "0.03 eV, or 13% of the shifts' mean size"}, "clean_face's_top_atoms'_binding_energies_in_r²SCAN_eV": ["O bonded to 3 Ir, 0.0 Å deep: 530.22", "Ir bonded to O and 9 Ir, 1.2 Å deep: 60.71", "Ir bonded to 9 Ir, 1.3 Å deep: 60.08", "Ir bonded to 12 Ir, 3.4 Å deep: 60.88"], "structure": {"about": "In Å, with z along the outward normal. The atoms with lines are numbered, and the rest of the species and the slab's nearest atoms follow.", "cell_ang": [[10.844, 0.0, 0.0], [-5.422, 9.391, 0.0], [0.0, 0.0, 22.0]], "atoms": ["W1 0.00 0.00 0.00", "C2 -0.94 5.06 -0.32", "O3 3.06 0.36 0.56", "O4 -2.34 -1.27 1.69", "C5 2.12 0.32 -0.13", "C6 0.74 -1.59 0.96", "O7 -4.09 0.80 0.75", "Ir8 0.35 -1.93 -2.21", "O9 -0.84 1.87 -0.96", "Ir10 1.80 0.39 -2.16", "Ir11 -3.66 0.40 -2.18", "C 0.25 1.27 1.54", "O 0.42 2.03 2.38", "O 1.12 -2.46 1.59", "C -1.56 -0.73 1.05", "C -3.88 0.61 -0.36", "O -0.94 5.03 0.82", "Ir -0.94 5.07 -2.16", "O 1.82 -2.79 -1.10", "Ir -0.95 0.34 -2.36", "Ir 0.48 2.76 -2.32", "Ir -2.33 2.75 -2.36", "Ir -2.28 -1.96 -2.30", "Ir 4.48 0.35 -2.33", "Ir -0.93 -4.30 -2.38", "Ir 3.19 -1.93 -2.32", "Ir 3.10 2.78 -2.31", "O -6.35 1.99 -1.09", "Ir -5.04 -1.94 -2.32", "Ir -0.93 -1.18 -4.51", "Ir -4.98 2.80 -2.32", "Ir 1.78 -1.17 -4.52", "Ir 1.76 -4.37 -2.32", "Ir 3.12 1.16 -4.53", "Ir -3.65 -1.17 -4.54", "Ir 0.43 -3.53 -4.55", "Ir -2.31 1.17 -4.55", "Ir -5.00 1.17 -4.55", "Ir 0.42 1.17 -4.55", "O -3.65 -2.76 -1.05", "Ir 1.79 5.04 -2.31"]}, "run_times": ["the ground state of a slab in VASP, in PBEsol and then RPBE and then r²SCAN (81 atoms): 4,441 s on 16 vCPUs (AMD EPYC).", "a core hole of a slab in VASP, in PBEsol and then RPBE and then r²SCAN, 11 runs (81 atoms): 2,107 to 4,426 s each on 16 vCPUs (AMD EPYC, Intel Xeon)."]}